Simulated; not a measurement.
{"formula": "La3Zn3Ge2", "space_group": "Cmcm", "property": "optical response and colour of a metal", "method": {"name": "r²SCAN", "program": "dft", "known_error": "In our tests on 21 metals, its reflectance near 633 nm missed the measured one by 4 percentage points in the median, but by 19 to 28 in copper, TiN and AuAl₂, and in an earlier test by 38 in VN."}, "notes": ["The spectrum is that of independent particles, without local fields or spin–orbit coupling. The free electrons' damping isn't calculated, but taken as 0.1 eV. The transitions between bands are smeared by 0.1 eV, and their lifetimes, which would smooth peaks and dips, are left out.", "A reflectance is a flat surface's at normal incidence, and the colour is that of its mirror reflection in daylight. They and ε are means over polarisations. The film is free-standing and has that mean ε, and the sunlight is AM1.5G. The sphere is far smaller than the wavelength, and a value for a range is a mean over photon energy.", "r²SCAN misplaces the f levels of La, so the transitions from or to them are unreliable.", "The lowest plasmon is taken as the first energy at which ε₁ rises through zero with an ε₂ under 2, or under 5 if that zero is sharp. The strongest peak of energy loss can lie far higher. Over 8 eV ε₁ often grazes zero, so the plasmon can be many eV wide, and another zero could have counted. Its energy hasn't been tested against measurement."], "structure": {"cell": {"a": 4.248, "b": 11.644, "c": 15.966}, "sites": [["La", "4c", 0, 0.0596, 0.25], ["La", "8f", 0, 0.3505, 0.0915], ["Zn", "4c", 0, 0.7834, 0.25], ["Zn", "8f", 0, 0.0717, 0.053], ["Ge", "8f", 0, 0.3526, 0.6163]], "relaxed_in": "r²SCAN", "starting_structure": "a calculated one from the Alexandria database"}, "values": {"unscreened_plasma_energy_of_free_electrons_eV": 2.01, "least_unscreened_plasma_energy_over_polarisations_eV": 1.58, "polarisation_of_plasmon_and_onset": "along a", "lowest_plasmon_eV": 12.69, "interband_onset_eV": null, "reflectance_percent": {"450 nm": 45, "550 nm": 47, "633 nm": 49, "650 nm": 49}, "permittivity_at_633_nm": {"ε1": 3.9, "ε2": 18}, "interband_ε2": {"0.5 eV": 42, "0.75 eV": 25, "1 eV": 21, "1.25 eV": 23, "1.5 eV": 20, "2 eV": 18, "3 eV": 12, "5 eV": 8.5}, "colour_CIELAB": {"L*": 74, "a*": 0, "b*": 2, "C*": 2}, "sunlight_absorbed_by_an_opaque_piece_percent": 50, "daylight_through_a_10_nm_film_percent": 28, "width_of_hyperbolic_range_eV": 0.0, "absorption_of_a_small_sphere_in_water_um2_per_um3": {"400 to 700 nm": 16, "700 to 1350 nm": 5.7}, "mean_interband_ε2_from_800_to_2500_nm": 25}, "ground_state": {"method": "r²SCAN", "program": "dft", "energy_above_hull_meV_per_atom": 56, "magnetic_order": "none"}, "notes_on_the_results": {"notes": ["The free electrons' plasma energy is 2.01 eV (2.6 along a, 1.6 along b and 1.7 along c). The plasmon is given for light polarised along a, where the crystal conducts best. That polarisation's ε₁ first rises through zero at 0.62 eV, but with an ε₂ of 21 that is too damped to count as a plasmon. The lowest zero that is sharp, or has little loss, is the plasmon at 12.69 eV.", "For light polarised along a, the ε₂ of the transitions between bands is already over 1 at 0.3 eV, the lowest energy that is looked at, so no onset is given. A clear window, in which it stays under 1 just above the plasmon, is looked for only where the plasmon lies under 5 eV.", "At 633 nm, depending on the polarisation, it reflects 52% along a, 47% along b and 48% along c, a contrast of 5 points.", "The absorption of a small sphere of it in water has no strong, clear peak between 0.5 and 5 eV, but rises to 61 μm² per μm³ by 5 eV. The sphere's plasmon needs ε₁ near −3.5 and a small ε₂.", "From 3.09 eV to 3.71 eV, ε₁ is negative for one polarisation and positive for another, and that is the widest of several such stretches. But to count as hyperbolic it has to be larger in size than ε₂ in both, and no such range is 0.05 eV wide. Within that stretch it comes nearest at 3.48 eV, where ε is −1.4 + 10i along a, 2.9 + 10i along b and 0.68 + 11i along c."]}, "run_times": {"this_property": ["r²SCAN single point with independent-particle optics (16 atoms, 160 k-points, 40-point k-mesh for the optics, 281 bands, k·p interpolation between the k-points): 82 s on 16 vCPUs (AMD EPYC)."]}}